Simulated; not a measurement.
{"material": "amorphous SiO₂/largely crystalline HfO₂ with an oxide layer of 50% Ba and 50% In, at 3.6×10¹⁴ cations/cm²", "family": "thinner and thicker dipole layers between amorphous silica and largely crystalline hafnia", "design": {"dopant": "Ba", "codopant": "In", "share": 50, "cations": 4}, "added_cations_1e14_per_cm2": {"Ba": 1.81, "In": 1.81}, "method": "Learned potentials made this structure. NEP89 quenched the two films, and PET-MAD relaxed them, and then, with every mass set to 25 u, melted the middle of the stack at 5000 K, held it at 3200 K for 4.5 ps, cooled it to 1400 K in 9 ps and then to 100 K, and relaxed it. r²SCAN at 500 eV (PAW, Γ point, dipole correction) then relaxed it for up to 12 steps, towards 0.12 eV/Å. Atoms tagged 0 stayed where the potentials put them, and those tagged 2 moved as one body. The undoped stacks' and crystalline oxides' values were calculated beforehand in the DFT code, with the same PAW files. A threshold shift is the vacuum step of a blank, which is the same stack with a layer of HfO₂, less this stack's. The blank's layer has as many cations as this one. What HSE06 adds to the blank is taken from a blank with eight. No cell was tested for whether bonds still join the silica to the hafnia.", "check_against_measurements": "At this dose the method failed its check. With La, Al and Y, mean shifts from the blank were 0.165 V off, where predicting no shift gives 0.166, though the three came out in the measured order. From the stack with no layer, which wasn't the check's zero, they were 0.05 V off. The measured values were interpolated or scaled from other doses, and the other elements and quantities are unchecked at this one. No measured shift was compared for Ba. No measured shift was compared for In.", "limits": "There is no silicon channel, gate metal or fixed charge, and the layer was put at the interface by hand. The potentials have no explicit long-range electrostatics. PET-MAD's energies favour large dipoles more than r²SCAN's do, so it probably exaggerates differences between layers. The slab's free faces can set its gap. The melt's height is fixed by an assumed volume for each oxide, which the added thickness mostly repeats.", "note": "This is one small glass. Its step scatters from glass to glass by 0.6 to 1.2 V, depending on the layer, so only the mean of many is a prediction. A state's shares are as the DFT code divides it among the atoms, and another division would give other shares.", "zero_of_the_shifts": "The blank only adds HfO₂ to HfO₂, which should shift nothing, yet its vacuum step lies 0.21 ± 0.05 V from that of the stack with no layer, for an unknown cause. So the zero of these shifts is unsure by about that much, and those from the blank were mostly more negative than the measured ones.", "threshold_shift_of_all_cells_V": {"mean": -0.468, "standard_error": 0.082, "cells": 128, "mean_from_the_stack_with_no_layer": -0.255}, "r2SCAN": {"vacuum_step_hafnia_less_silica_eV": -0.425, "slab_gap_eV": 3.031, "highest_filled_state_shares": {"Si": 0.0, "O": 0.95, "Hf": 0.05, "In": 0.0, "Ba": 0.0}, "lowest_empty_state_shares": {"Si": 0.04, "O": 0.52, "Hf": 0.07, "In": 0.36, "Ba": 0.01}, "threshold_shift_V": -0.922, "largest_force_left_eV_per_angstrom": 0.031, "dopants": {"Ba": {"effective_coordination_number": 6.67, "oxygen_bond_angstrom": 2.785, "share_of_its_oxygens_on_Si": 0.21, "share_of_its_oxygens_on_Hf": 0.93}, "In": {"effective_coordination_number": 3.9, "oxygen_bond_angstrom": 2.079, "share_of_its_oxygens_on_Si": 0.62, "share_of_its_oxygens_on_Hf": 0.62}}, "Si_O_Si_bridges": 44, "oxygens_on_one_Si": 8, "O_O_bonds": 0}, "structure_from_the_learned_potentials": {"cell_angstrom": [10.5, 10.5, 28.0], "elements": "Si O Si O O Si Si O Si O O O O Si O Si O O O O Si O Si O O Si Si Si O O O O Si O O Si O O O Si O O O Si O Si O O O O O O O Si Si O O O O O O O Si Si Si O Si O O Si O O Hf Hf Hf Hf Hf O O O Hf Hf O Hf Hf O O O O O O Hf O O O O O O Hf Hf O Hf O O O O O O Hf O O O Hf O Hf O Hf Hf O O O O O Hf O Hf O O O O O Hf Hf O Hf Hf O O O O O O O O O O In Ba O In O Ba O", "tags": "111100101001000000000101111000010101001010100010101100110001111111110011222122222111221121121212111112121112121222121121221212121221122121112122111111111", "positions_angstrom": [[6.952, 4.718, 9.115], [5.256, 1.828, 11.774], [10.3, 8.811, 13.334], [0.09, 7.74, 12.127], [0.617, 8.298, 5.774], [5.634, 7.336, 8.455], [4.707, 3.035, 10.772], [6.863, 6.361, 8.905], [9.706, 7.637, 10.767], [8.092, 10.269, 7.851], [0.619, 5.64, 5.91], [4.998, 7.937, 9.803], [3.835, 1.949, 5.284], [0.667, 4.243, 6.74], [4.625, 6.351, 7.629], [8.202, 0.136, 6.256], [4.425, 3.103, 7.526], [7.179, 9.641, 5.444], [0.771, 4.534, 8.339], [8.822, 2.155, 8.485], [4.677, 1.736, 8.364], [5.675, 3.945, 9.806], [8.435, 2.931, 7.118], [2.479, 8.651, 9.754], [10.39, 4.018, 11.026], [2.874, 5.43, 11.753], [5.097, 0.289, 12.32], [1.352, 7.004, 6.37], [7.817, 1.752, 6.133], [5.42, 7.312, 5.283], [9.778, 3.491, 6.418], [10.363, 8.692, 9.761], [3.579, 0.453, 5.927], [8.631, 5.627, 12.573], [2.006, 3.444, 6.308], [3.735, 8.305, 10.739], [9.753, 10.49, 5.776], [1.272, 7.04, 8.004], [3.468, 6.998, 11.737], [5.799, 8.831, 5.849], [4.165, 9.687, 11.544], [2.869, 7.014, 5.822], [2.343, 1.411, 13.72], [7.788, 0.97, 8.899], [6.238, 1.427, 8.688], [0.658, 9.84, 6.272], [8.035, 4.405, 10.247], [2.009, 0.063, 5.718], [9.918, 6.242, 9.992], [0.725, 9.852, 7.881], [8.09, 0.429, 10.399], [8.216, 8.289, 11.054], [3.978, 0.544, 7.505], [3.627, 3.347, 6.13], [8.625, 2.856, 14.108], [1.19, 9.358, 13.893], [5.976, 8.555, 7.442], [4.214, 4.76, 5.531], [7.401, 4.099, 7.641], [2.086, 5.089, 13.131], [8.153, 4.24, 14.952], [3.882, 2.067, 9.744], [8.874, 4.326, 11.614], [0.509, 5.015, 9.874], [8.075, 9.835, 11.587], [3.92, 4.165, 11.621], [1.147, 8.543, 8.819], [0.254, 5.581, 16.401], [4.566, 9.791, 5.366], [4.319, 6.324, 6.026], [9.572, 7.862, 14.462], [1.964, 5.436, 10.417], [6.854, 4.42, 21.185], [9.442, 2.667, 22.284], [4.192, 9.669, 22.277], [5.47, 7.554, 15.861], [9.444, 9.666, 22.281], [8.295, 0.92, 22.709], [5.445, 6.168, 20.701], [2.724, 6.169, 20.896], [1.608, 4.42, 21.188], [2.67, 10.411, 14.94], [7.534, 6.454, 16.328], [1.961, 2.72, 17.891], [9.441, 6.166, 22.283], [5.486, 4.422, 22.66], [5.752, 3.259, 16.664], [1.38, 4.39, 19.047], [0.235, 7.922, 22.65], [2.787, 1.088, 16.591], [4.579, 5.956, 15.11], [1.608, 7.92, 21.18], [2.775, 6.03, 17.44], [8.294, 4.42, 22.712], [3.958, 8.768, 15.419], [0.235, 4.415, 22.658], [9.145, 4.837, 18.269], [1.628, 0.922, 18.998], [8.146, 6.484, 14.385], [2.748, 10.086, 18.018], [4.518, 0.732, 18.408], [6.857, 7.915, 21.182], [7.932, 1.524, 14.703], [2.721, 2.672, 20.9], [5.331, 6.255, 17.651], [2.546, 3.702, 16.012], [1.576, 9.392, 16.61], [0.197, 2.662, 20.702], [5.658, 2.642, 18.534], [7.976, 6.166, 20.89], [9.366, 7.368, 18.404], [5.442, 2.678, 20.701], [6.858, 0.92, 21.182], [2.721, 9.67, 20.889], [3.756, 6.753, 18.911], [5.484, 0.921, 22.649], [9.597, 4.037, 16.516], [5.926, 9.789, 18.524], [8.295, 7.912, 22.709], [3.851, 3.58, 18.4], [7.97, 2.671, 20.895], [3.045, 7.923, 22.707], [7.001, 0.949, 18.996], [4.192, 2.671, 22.286], [1.777, 7.739, 19.088], [1.606, 0.919, 21.182], [6.699, 4.382, 19.082], [3.044, 0.918, 22.708], [4.202, 8.604, 18.328], [0.194, 9.671, 20.696], [5.485, 7.92, 22.653], [4.286, 4.596, 16.573], [0.446, 6.142, 18.428], [3.044, 4.423, 22.717], [4.193, 6.17, 22.286], [7.588, 6.193, 18.328], [5.444, 9.665, 20.693], [6.522, 9.504, 16.588], [0.102, 2.532, 17.224], [6.848, 8.006, 19.084], [0.2, 6.165, 20.703], [4.791, 0.274, 13.92], [0.235, 0.915, 22.656], [7.968, 9.667, 20.9], [8.424, 3.03, 12.506], [6.666, 10.15, 12.39], [6.718, 10.374, 14.715], [1.974, 6.97, 15.038], [10.21, 3.016, 14.542], [1.756, 3.25, 14.107], [6.714, 7.877, 14.267], [9.67, 9.932, 18.305], [9.236, 9.947, 12.747]]}, "structure_after_r2SCAN": {"cell_angstrom": [10.5, 10.5, 28.0], "elements": "Si O Si O O Si Si O Si O O O O Si O Si O O O O Si O Si O O Si Si Si O O O O Si O O Si O O O Si O O O Si O Si O O O O O O O Si Si O O O O O O O Si Si Si O Si O O Si O O Hf Hf Hf Hf Hf O O O Hf Hf O Hf Hf O O O O O O Hf O O O O O O Hf Hf O Hf O O O O O O Hf O O O Hf O Hf O Hf Hf O O O O O Hf O Hf O O O O O Hf Hf O Hf Hf O O O O O O O O O O In Ba O In O Ba O", "tags": "111100101001000000000101111000010101001010100010101100110001111111110011222122222111221121121212111112121112121222121121221212121221122121112122111111111", "positions_angstrom": [[6.975, 4.727, 9.107], [5.324, 1.871, 11.707], [10.374, 8.874, 13.254], [0.135, 7.766, 12.071], [0.617, 8.298, 5.774], [5.634, 7.336, 8.455], [4.725, 3.07, 10.741], [6.863, 6.361, 8.905], [9.709, 7.625, 10.749], [8.092, 10.269, 7.851], [0.619, 5.64, 5.91], [4.99, 7.959, 9.782], [3.835, 1.949, 5.284], [0.667, 4.243, 6.74], [4.625, 6.351, 7.629], [8.202, 0.136, 6.256], [4.425, 3.103, 7.526], [7.179, 9.641, 5.444], [0.771, 4.534, 8.339], [8.822, 2.155, 8.485], [4.677, 1.736, 8.364], [5.695, 3.968, 9.779], [8.435, 2.931, 7.118], [2.468, 8.678, 9.752], [10.452, 4.007, 10.985], [2.901, 5.475, 11.7], [5.129, 0.34, 12.252], [1.352, 7.004, 6.37], [7.817, 1.752, 6.133], [5.42, 7.312, 5.283], [9.778, 3.491, 6.418], [10.334, 8.682, 9.723], [3.579, 0.453, 5.927], [8.754, 5.651, 12.487], [2.006, 3.444, 6.308], [3.736, 8.347, 10.722], [9.753, 10.49, 5.776], [1.272, 7.04, 8.004], [3.475, 7.048, 11.721], [5.799, 8.831, 5.849], [4.176, 9.738, 11.499], [2.869, 7.014, 5.822], [2.444, 1.452, 13.527], [7.788, 0.97, 8.899], [6.238, 1.427, 8.688], [0.658, 9.84, 6.272], [8.082, 4.415, 10.202], [2.009, 0.063, 5.718], [9.947, 6.239, 9.968], [0.725, 9.852, 7.881], [8.122, 0.423, 10.371], [8.219, 8.274, 11.038], [3.978, 0.544, 7.505], [3.627, 3.347, 6.13], [8.694, 2.879, 14.016], [1.285, 9.431, 13.725], [5.976, 8.555, 7.442], [4.214, 4.76, 5.531], [7.401, 4.099, 7.641], [2.076, 5.125, 13.038], [8.247, 4.263, 14.852], [3.882, 2.093, 9.734], [8.935, 4.33, 11.558], [0.55, 5.033, 9.86], [8.097, 9.826, 11.549], [3.95, 4.211, 11.582], [1.141, 8.544, 8.818], [0.346, 5.609, 16.181], [4.566, 9.791, 5.366], [4.319, 6.324, 6.026], [9.675, 7.952, 14.411], [2.016, 5.48, 10.349], [7.007, 4.497, 20.962], [9.594, 2.743, 22.06], [4.344, 9.746, 22.053], [5.562, 7.591, 15.677], [9.597, 9.743, 22.058], [8.448, 0.997, 22.486], [5.598, 6.244, 20.477], [2.876, 6.246, 20.673], [1.76, 4.496, 20.964], [2.777, 10.472, 14.778], [7.647, 6.505, 16.177], [2.118, 2.776, 17.726], [9.594, 6.242, 22.06], [5.638, 4.499, 22.437], [5.864, 3.281, 16.435], [1.557, 4.481, 18.829], [0.388, 7.998, 22.426], [2.942, 1.127, 16.413], [4.706, 5.998, 14.881], [1.761, 7.997, 20.957], [2.899, 6.104, 17.184], [8.446, 4.496, 22.488], [4.057, 8.802, 15.22], [0.387, 4.492, 22.434], [9.306, 4.912, 18.119], [1.78, 0.982, 18.803], [8.271, 6.546, 14.284], [2.881, 10.117, 17.846], [4.64, 0.79, 18.227], [7.01, 7.991, 20.958], [8.033, 1.54, 14.621], [2.874, 2.748, 20.676], [5.447, 6.288, 17.437], [2.668, 3.731, 15.835], [1.672, 9.476, 16.438], [0.349, 2.738, 20.478], [5.793, 2.703, 18.318], [8.128, 6.242, 20.666], [9.512, 7.444, 18.176], [5.595, 2.754, 20.477], [7.011, 0.996, 20.958], [2.873, 9.747, 20.665], [3.868, 6.778, 18.679], [5.637, 0.998, 22.425], [9.711, 4.064, 16.38], [6.048, 9.851, 18.34], [8.448, 7.989, 22.486], [4.009, 3.682, 18.192], [8.123, 2.748, 20.672], [3.197, 8.0, 22.484], [7.14, 1.017, 18.764], [4.344, 2.748, 22.063], [1.934, 7.811, 18.862], [1.758, 0.996, 20.959], [6.851, 4.432, 18.852], [3.197, 0.995, 22.484], [4.352, 8.637, 18.112], [0.346, 9.747, 20.473], [5.638, 7.997, 22.429], [4.415, 4.633, 16.335], [0.575, 6.21, 18.207], [3.197, 4.5, 22.494], [4.346, 6.247, 22.062], [7.724, 6.264, 18.161], [5.596, 9.742, 20.47], [6.634, 9.506, 16.41], [0.268, 2.581, 17.054], [6.992, 8.078, 18.868], [0.353, 6.242, 20.48], [4.858, 0.37, 13.849], [0.388, 0.991, 22.432], [8.12, 9.744, 20.676], [8.445, 3.04, 12.423], [6.682, 10.164, 12.315], [6.793, 10.427, 14.598], [2.064, 7.035, 14.845], [10.285, 3.016, 14.404], [1.814, 3.263, 13.975], [6.83, 7.89, 14.093], [9.809, 10.021, 18.058], [9.272, 9.974, 12.677]]}, "run_times": ["melt and quench of 2 cells with the learned potential PET-MAD, 64 runs (153 atoms): 2,117 to 4,718 s each on 4 vCPUs (AMD EPYC, Intel Xeon).", "r²SCAN relaxation, 128 runs (153 atoms): 93 to 873 s each on 16 vCPUs (AMD EPYC, Intel Xeon).", "HSE06 single point, 4 runs (153 atoms): 339 to 853 s each on 16 vCPUs (AMD EPYC, Intel Xeon)."]}